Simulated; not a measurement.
{"formula": "HfMo5", "space_group": "Cmmm", "property": "electric field gradients and quadrupole couplings", "method": {"name": "r²SCAN", "program": "dft", "known_error": "In our tests on 74 crystals, 83 quadrupole couplings of various elements lay typically 10% from the measured ones, and within 25% four times in five, though small ones can be far off."}, "notes": ["Spin–orbit coupling is left out, which can move the gradients at and beside Hf. In our tests it moved some heavy elements' by next to nothing, and Bi's in Bi₂Se₃ by over half."], "caution": "Some of these results are doubtful; see the notes after them.", "values": {"sites": null}, "structure": {"cell": {"a": 4.547, "b": 13.513, "c": 3.192}, "sites": [["Hf", "2a", 0, 0, 0], ["Mo", "2c", 0.5, 0, 0.5], ["Mo", "4i", 0, 0.3328, 0], ["Mo", "4j", 0, 0.1731, 0.5]], "relaxed_in": "r²SCAN", "starting_structure": "a calculated one from the Alexandria database"}, "ground_state": {"method": "r²SCAN", "program": "dft", "energy_above_hull_meV_per_atom": 53, "magnetic_order": "none"}, "notes_on_the_results": {"notes": ["The gradients are for atoms at rest. Vzz is the tensor's principal value of largest size, in 10²¹ V/m², and η its asymmetry. C_Q is the size of eQVzz/h, for ¹⁷⁷Hf, which has spin 7/2 and Q = +3370 mb (Stone, IAEA, INDC(NDS)-0833, 2021). A site's number counts its element's sites in the structure's order. None is given as a value, since a gradient at Hf didn't settle.", "The gradient at Hf didn't settle, since its Vzz of about −0.96 changes by 0.25 on a coarser mesh of k-points.", "Vzz at other sites: Mo1 +4.45, Mo2 +0.75, Mo3 −1.74.", "At another element's site that isn't called unsure, a coarser mesh of k-points may change the gradient by up to a quarter, or by 0.04 × 10²¹ V/m² where it is small."]}, "run_times": {"this_property": ["r²SCAN single point with electric field gradients (6 atoms, 3,888 k-points): 21 s on 16 vCPUs (AMD EPYC).", "r²SCAN single point with electric field gradients (6 atoms, 1,920 k-points): 39 s on 4 vCPUs (AMD EPYC).", "Together these used 8.2 vCPU-minutes."]}}